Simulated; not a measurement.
{"formula": "Fe2CrGe", "space_group": "F-43m", "property": "magnetocrystalline anisotropy and orbital moments", "method": {"name": "r²SCAN with spin–orbit coupling, by second variation with a local stand-in for r²SCAN's exchange–correlation kernel in the spins' response", "program": "dft", "known_error": "We haven't tested its orbital moments against measurements."}, "notes": ["Orbital moments are means over a site's atoms, within atomic spheres, in second variation, and positive where parallel to the atom's spin.", "The finest k-mesh has 729 points, with 41 empty bands and a smearing of 0.1 eV.", "The remaining notes are on the crystal's structure and ground state.", "r²SCAN puts the magnetic metals Cr, Fe and Co too low in energy beside many of their compounds, so one that has been made can seem unstable, most of all where that element is among its competing phases.", "r²SCAN can give a metal moments that are too large, or that the real one lacks, and can choose the wrong order."], "values": {"anisotropy_constant_MJ_per_m3": null, "spin_magnetisation_T": 0.46, "orbital_moments_μB": {"spins along a": {"Fe1": 0.033, "Fe2": 0.039, "Cr": -0.009}}}, "structure": {"cell": {"a": 5.85}, "sites": [["Fe", "4a", 0, 0, 0], ["Fe", "4c", 0.25, 0.25, 0.25], ["Cr", "4b", 0.5, 0.5, 0.5], ["Ge", "4d", 0.75, 0.75, 0.75]], "relaxed_in": "r²SCAN", "starting_structure": "a calculated one from the Open Quantum Materials Database"}, "ground_state": {"method": "r²SCAN", "program": "dft", "energy_above_hull_meV_per_atom": 69, "magnetic_order": "ferrimagnetic"}, "notes_on_the_results": {"notes": ["In the calculated order, spins are opposed in all of the Cr–Fe2 pairs at 2.53 Å and in none of the Fe1–Fe2 pairs at 2.53 Å. An element's sites are numbered as they come in the structure. The real crystal's pattern can be another.", "Spin–orbit coupling is added to the collinear state by second variation. In r²SCAN the spin moments within atomic spheres are Fe1 2.05, Fe2 2.90, Cr −2.70, Ge 0.06 μB.", "The crystal and its order are cubic, so to second order in the coupling no direction is favoured. The fourth-order constant that is left isn't calculated. In a metal it is usually some hundredths of a MJ/m³, but can be much more where an atom has a large orbital moment."]}, "run_times": {"this_property": ["r²SCAN single point with force-theorem magnetic anisotropy (4 atoms, 9×9×9 k-mesh, spin-polarised): 28 s on 4 vCPUs (AMD EPYC)."]}}